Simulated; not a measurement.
{"film": "Al3Sc", "face": "Al₃Sc(111)", "precursor": "ScCp2Cl", "co_reactants": ["Al(CH3CH(CH2)CH3)3"], "abbreviations": {"CH3CH(CH2)CH3": "isobutyl, C4H9", "CpH": "cyclopentadiene, C5H6", "Cp": "cyclopentadienyl, C5H5"}, "about": "A calculated cycle of thermal atomic layer deposition (ALD), in growth on one face of the film itself, so it says nothing of nucleation on another material. Its values are calculated, and use a measurement only where they say so. The precursor and the process may never have been tried, and volatility wasn't calculated. * marks an adsorbed species, (g) a gas and (s) a solid. Formulas show which atoms are joined, and no multiple bonds.", "caveat": "In rev-vdW-DF2's tests of this slab with Cl, CO and an adatom, a finer k-mesh than the energies' moved an energy of adsorption by up to 0.03 eV (2.3%), a wider cell (where the site was the same) by 0.04 eV (2.8%), and more held layers by 0.11 eV (7.6%), where the percentages are of those energies' mean size.", "series": ["Thermal ALD on Al₃Sc(111) with Al(CH3CH(CH2)CH3)3, in which the metal's precursor changes", "Thermal ALD on Al₃Sc(111) from ScCp2Cl, in which the co-reactant changes", "Thermal ALD from ScCp2Cl and Al(CH3CH(CH2)CH3)3, in which the film or its face changes"], "conditions": "ScCp2Cl at 10 Pa for 2 s, then Al(CH3CH(CH2)CH3)3 at 100 Pa for 10 s, each followed by 5 s in vacuum. Single ScCp2Cl units are in equilibrium with larger molecules, which are taken to land as such units with no barrier.", "method": {"slab": "The slab was cut from the crystal at rev-vdW-DF2's lattice (a = 4.094 Å), and is 7.3 Å thick, with its lowest 50% of atoms held and Al and Sc outermost. In rev-vdW-DF2 it had the lowest surface energy of 9 endings of 5 low-index faces that aren't polar, each in its smallest cell, at chemical potentials midway between those of the film's equilibria with its two neighbouring solids.", "dft": "Plane-wave PAW DFT in our DFT code. Each adsorbed fragment and each step was calculated alone on a slab about 11 to 14 Å wide. Learned potentials proposed poses and paths, and rev-vdW-DF2 gave the structures and the adsorbates' harmonic vibrations. r²SCAN+rVV10, optB88-vdW and RPBE are single points on those. optB88-vdW is close kin to rev-vdW-DF2, so their agreement shows little. RPBE has no dispersion, and can leave a molecule unbound on those structures, which acts as a false barrier to its landing, so its kinetics means little for bulky precursors.", "network": "The steps were listed by rule: the loss of each ligand, the scissions of small fragments, chosen transfers of H and of ligands, and the ways to volatile products. A step outside that list may be faster. A metal complex or silane that any of our cycles doses is taken only in the pose in which it lands, even where a step makes it on the face. Some have a form that is lower by 0.2 to about 2 eV, so such a step can be far too slow. A larger ligand breaks down only by the one or two routes that a rough search with the learned potential PET-MAD found easiest, and takes H in one order. That choice matters: for one Ru precursor, adding other cycles' carbon fragments cut the growth 7 to 600 times, and the precursor's own deposition thousands of times. The co-reactant by itself runs on all this cycle's steps, which depend on the precursor's ligands, so its own deposit, and whether growth counts as self-limited, can differ greatly between cycles on one face.", "rates": "Harmonic transition-state theory, on the adsorbates' own modes less a saddle's lowest, with those under 50 cm⁻¹ raised to that, and ideal gases with their full entropy. There's no tunnelling, and equivalent paths count once. Diffusion and a molecule's landing in its adsorbed state are assumed to have no barrier. An atom joins or leaves a solid, with no barrier, as a bare adatom. On a flat face a lone one usually lies well above the solid, so the last ligand may leave more easily at a real step or island. A metal atom can also do so with one of the face's O, as at a kink, and in a further run with one halogen. Either can give etching, which may or may not be real. Where DFT's layers of a compound film's own elements, or of Al or Zn, gather into islands, atoms also pass straight between those and the solids, which can speed etching as well as growth, though a step's values are a lone adatom's. Other atoms first have to leave theirs.", "simulation": "Our own mean-field rate equations, with 15 sites a nm² and nothing fitted to measurements, ran from the clean face for up to 100 cycles. Residues can go on building up for thousands, so even a growth that isn't marked as still changing may later fall, or stop. By-products never return, one with a metal, Si or B but no C or H leaves no faster than its vapour pressure in that functional allows (where it isn't also a reactant, and the calculated solids and 100 Pa of O2 can make it up; RPBE's is often many powers of ten above the others', and can give false etching), and the face keeps its structure. In a cycle, residues stay on top and block the face, and a solid that their chemical potentials favour is only noted. The precursor was also run by itself, on the steps that all its cycles on this face share, and once more with its metal's carbides, nitrides, oxides and phosphides free to grow and one atomic layer of the film within reach. Any carbon of its own can also become graphite, with no barrier, in a third such run, and in no other. In those three its own O, and its N except on a nitride, are crowded as its other fragments are. No other solid has a surface of its own, so the model can miss the growth of an oxide that ends a real window. The cycles ended sooner only where they repeated exactly, or were very slow to integrate. Any others are marked as still changing if their deposit varied by over 5% plus 0.005 atoms a nm² in the last 30, unless they swing. A swing's mean can depend on the time steps. The metal and each calculated compound of the film's two elements can grow, with no barrier to nucleation or to mixing, though a bare metal atom reaches a compound only through its pure solid, and one atomic layer of the earlier film can react in each cycle, or in the whole of a reactant's run by itself. Many windows rest on that depth. Bare foreign adatoms that are under 1e-20 a site name no solid, unless the face also holds islands of them, or bare carbon chains.", "crowding": "A fragment's binding weakens as in DFT's layers of it, or of one with the same two or more atoms other than H, and steeply beyond the densest, which a small cell can make too sharp for a large ligand. Any other, and NH3, is raised by the layer's spreading pressure times its van der Waals footprint, and if it's volatile by at most its binding. Any attraction in DFT's layers is left out, unless single atoms gather into islands. A gas with a calculated vapour pressure counts as volatile above 1e-4 Pa, a sharp switch that can itself start or stop the growth. Only this cycle's own layers lend their curves, so another cycle on this face may crowd the same fragment differently. A molecule that may lie on top of the layer takes almost no room, so one that evaporates slowly can pile up past a layer. A metal complex's saddle is raised as its reactants are, and any other by the mean of its two sides. There are no hydrogen bonds between unlike species, so NH3 and H2O are hindered too much. In 5678 of our rev-vdW-DF2 calculations of a fragment or a saddle in a layer of another, made after this rule was chosen, the mean rise was 0.52 eV, and 0.80 eV by this rule, whose mean error was 0.50 eV (77% of the rises' mean size). 40% of those layers were of O, CO, Cl or F, and 75% on pure metals. A full layer can jam, since a step's products need their whole size in it, which can give a false lack of growth. Growth can be very sensitive to those sizes: making one residue 7% smaller cut one cycle's a hundredfold, and giving fragments that differ only in H their own sizes, in place of one, moved some onsets by over 200 K, in several functionals alike. The model also assumes that H crowds only H, that bare metal atoms crowd only each other, that a co-reactant's own O, N, halogen, Si, B, Al or Zn species crowd only each other (but for O beside a halide or oxide precursor), and that all the rest crowd each other. In DFT's layers those groups do crowd each other. The assumption stands in for a real layer's defects and for reactions on top of it, so the groups' amounts can add up to more than a real face holds. One further run has a single group. Where a layer was calculated in two cells, and its lone fragment binds more strongly in the wider one than in the narrower, that gain is left out, as is any smaller repulsion."}, "checks_against_measurements": ["This model missed our pass mark against published processes (70% of each outcome right, and temperatures within 50 K, better than guessing their median and 75% in order). So did an earlier version, whose cases guided its changes. It ran at its own doses, on flat faces, and is fitted to no case, but wasn't built blind to any. Growth counted, self-limited or not, at any temperature that the paper tried, unless one foreign solid stayed favoured. The figures are rev-vdW-DF2's. Its new cases are too few for a pass. Of 6 processes that grew the metal, it grew it in 3, but all of those are just old cases with one more dose. In 6 that grew an oxide or a nitride, it grew no metal, but nothing else either. For 7 precursors, its temperatures of decomposition were a mean 219 K from the published ones (42% of the absolute temperature; +162 K with its sign), or 120 K (23%; +40 K) if their carbon can become graphite, against 85 K for guessing their median. Many of the published ones are only upper bounds, and one is disputed. On the old cases, which are no test of the changes, it grew the metal in 19 of the 24 that did (RPBE in 4, and rev-vdW-DF2 in 2 if every adsorbate crowds every other), and wrongly in 3 of the 11 that didn't. It was off by 78 K (16%; +58 K) in 18 lowest reported temperatures of growth, against 47 K for guessing, and by 267 K (50%; +255 K) in 8 of decomposition, or 126 K (24%; +37 K) with graphite, against 86 K. Temperatures outside 50 to 650 °C count as those ends, and without graphite 9 of the 15 precursors didn't decompose below 650 °C. Most of the processes that grew the metal burn the ligands of Ru, Rh or Ir, and none confirms the model's growth from a chloride, or of a silicide or an aluminide.", "Against the tabulated enthalpies of 26 whole reactions of 12 precursors (halides, carbonyls and RuO₄), for each molecule of precursor, the mean absolute error was 1.57 eV (47% of the mean size) in rev-vdW-DF2, 1.59 (47%) in r²SCAN+rVV10, 1.94 (57%) in optB88-vdW and 1.76 (52%) in RPBE. Every one was too far uphill in every method, so the methods' spread doesn't show this error. VASP repeated three of them in all but RPBE, and was a further 0.05 to 0.36 eV uphill (2% to 13% of the error). In rev-vdW-DF2, 93 differences between them of over 0.3 eV (5.1 on average) were 15% off, and 95% had the right sign. So rev-vdW-DF2 missed our pass mark (0.5 eV and 15%). For 3 that burn two precursors' ligands, the mean absolute error was 5.53 eV (8.9% of the mean size) in rev-vdW-DF2, 4.46 (7.1%) in r²SCAN+rVV10, 5.67 (9.1%) in optB88-vdW and 4.88 (7.8%) in RPBE. So rev-vdW-DF2 missed our pass mark (the same).", "Against 15 barriers of small molecules on Ru, Rh, Ir and NiAl, derived from measurements (three are those of functionals that match molecular beams, one of them RPBE), the mean absolute error was 0.41 eV (46% of the mean size) in rev-vdW-DF2, 0.50 (55%) in r²SCAN+rVV10, 0.35 (39%) in optB88-vdW and 0.16 (18%) in RPBE. On average rev-vdW-DF2 put the 7 from the gas 0.56 eV (77%) too low, the 5 splittings on the surface 0.29 eV (31%) too low and the 3 recombinations 0.28 eV (22%) too high. In rev-vdW-DF2, 29 differences between them of over 0.2 eV (0.87 on average) were 58% off, and 86% had the right sign. So rev-vdW-DF2 missed our pass mark (0.2 eV and 25%, with differences under 50% off and 85% right in sign). RPBE met it. Trends between faces are barely tested. No measured case had a halogen, a precursor or a large ligand, or was on Mo or a silicide.", "Against 9 binding energies of H, O and small molecules on Ru, Rh and Ir, derived from measurements, the mean absolute error was 0.33 eV (29% of the mean size) in rev-vdW-DF2, 0.49 (43%) in r²SCAN+rVV10, 0.33 (29%) in optB88-vdW and 0.29 (25%) in RPBE. In rev-vdW-DF2, all of them were too strong. RPBE's error is mostly that of NH₃ and two alkanes, which it binds too weakly or not at all. In rev-vdW-DF2, 7 differences between them of over 0.2 eV (0.61 on average) were 25% off, and 100% had the right sign. So rev-vdW-DF2 missed our pass mark (0.2 eV and 25%, with differences under 50% off and 85% right in sign). Trends between faces are barely tested. No measured case had a halogen, a precursor or a large ligand, or was on Mo or a compound."], "this_network": {"fragments": 87, "steps": {"with a saddle": 112, "with no saddle on their lowest proposed path": 3, "with an estimated top": 6, "dropped, since a fragment of theirs falls apart by itself": 1}, "layers": 13}, "how_steps_are_given": "Each functional's list is the reaction energy and the barrier (electronic, in eV), and log10 of the rate constant per second at 200, 300 and 400 °C. All are for the bare face, and count from reactants that lie apart, so crowding changes them. A rate is the constant times each reactant's coverage, and a landing's is for one site at its dose's pressure. The bonds and the prefactor are rev-vdW-DF2's, and the prefactor goes with the electronic barrier at 300 °C. The lists of fastest steps rank only scissions, chosen transfers and desorption, and not additions or most other reverse steps, which may be faster.", "cycle": {"simulation": "rev-vdW-DF2's at 375 °C", "outcome": "the cycles deposit an excess of the co-reactant's metal, off the film's composition, with solid C favoured", "its last cycle's balance for each Sc atom, to two figures, without traces but with side reactions, which an endless supply of gas can make huge": "1.3e+06 Al(CH3CH(CH2)CH3)3(g) + 1.1 ScCp2Cl(g) → 0.99 Al3Sc(s) + 1.3e+06 Al(s) + 0.64 Al(CH3CH(CH2)CH3)2Cp(g) + 21 AlCp(g) + 0.05 ScCl3(g) + 0.9 AlCl(g) + 47 CpH(g) + 20 CH3CH(CH3)CH3(g) + 4e+06 CH3C(CH2)CH3(g) + 0.27 CH3CHCH2(g) + 0.76 CH3CCH(g) + 96 C2H4(g) + 0.45 C2H2(g) + 2e+06 H2(g) + 0.065 CH3(g) + 3.7 CH4(g)", "route": "One closed route along that cycle's net flows, for one unit of Al3Sc. Others run beside it, so its net reaction needn't be the balance.", "net": {"reaction": "5 Al(CH3CH(CH2)CH3)3(g) + ScCp2Cl(g) → Al3Sc(s) + AlCp(g) + AlCl(g) + CpH(g) + 15 CH3C(CH2)CH3(g) + 7 H2(g)", "electronic energy, and free energy at 200, 300 and 400 °C with each gas at 1 bar, in eV": {"rev-vdW-DF2": [13.93, -1.67, -4.45, -7.24], "r²SCAN+rVV10": [16.14, 0.55, -2.24, -5.03], "optB88-vdW": [14.48, -1.11, -3.9, -6.69], "RPBE": [10.04, -5.55, -8.34, -11.13]}, "agreement": "The functionals agree on the sign at 300 °C, where they differ by up to 6.10 eV, or 129% of its mean size.", "by_other_methods": {"about": "Enthalpy at 298 K, partly from measurement. The gases and the solid's free atoms are in each method, in Gaussians, with rev-vdW-DF2's vibrations. The atoms condense by their elements' measured enthalpies of sublimation (CRC Handbook, 2000), and a compound forms from its elements in rev-vdW-DF2. It has no spin–orbit coupling, whose lowering of a heavy atom would put deposition further downhill. No rate or simulation uses it. Against the tabulated enthalpies of 12 reductions of gaseous halides and oxides by H₂, the mean absolute error was 0.46 eV (20% of the mean size) in ωB97M-V, 0.55 (23%) in ωB97M(2) and 0.35 (15%) in CCSD(T). So ωB97M-V missed our pass mark (0.5 eV and 15%). On the 26 reactions by which the slabs' methods were checked, the mean absolute error was 0.72 eV (21% of the mean size) in ωB97M-V, 0.85 (25%) in ωB97M(2) and 0.32 (9.4%) in CCSD(T). On the 3 that burn ligands, the mean absolute error was 1.68 eV (2.7% of the mean size) in ωB97M-V, 1.68 (2.7%) in ωB97M(2) and 0.32 (2.1%) in CCSD(T) (on the 1 that gave a value). No scored case had Rh or Ir.", "enthalpy_at_25_°C_eV": {"CCSD(T)": 13.38, "ωB97M-V": 13.79, "ωB97M(2)": 13.82}}}, "doses": [{"dose": "ScCp2Cl", "sum": "2 Al(s) + ScCp2Cl(g) + 3 Al* → Al3Sc(s) + AlCp(g) + AlCl(g) + cyclo[CCCHCHCH]* + H2(g)", "steps": [{"step": "ScCp2Cl(g) → ScCp2Cl*", "rev-vdW-DF2": [-1.4, 0.0, 2.9, 3.7, 3.7], "r²SCAN+rVV10": [-1.41, 0.0, 2.2, 3.5, 3.7], "optB88-vdW": [-1.51, 0.0, 2.3, 3.5, 3.7], "RPBE": [-0.16, 0.0, 0.2, 0.1, 0.1]}, {"step": "ScCp2Cl* → ScCpCl* + (Cp)*", "note": "Its top is the highest of several saddles.", "rev-vdW-DF2": [-0.8, 0.22, 10.4, 10.7, 11.0], "r²SCAN+rVV10": [-0.8, 0.26, 10.0, 10.4, 10.7], "optB88-vdW": [-0.7, 0.25, 10.1, 10.5, 10.8], "RPBE": [-0.57, 0.65, 5.8, 7.0, 7.8], "bonds_at_the_saddle": "Sc–C 2.44 Å", "log10_prefactor": 12.7}, {"step": "ScCpCl* → Sc(Cp)* + Cl*", "rev-vdW-DF2": [0.72, 0.73, 4.9, 6.2, 7.1], "r²SCAN+rVV10": [0.74, 0.76, 4.5, 5.9, 6.9], "optB88-vdW": [0.76, 0.77, 4.4, 5.8, 6.8], "RPBE": [0.78, 0.82, 3.9, 5.4, 6.5], "bonds_at_the_saddle": "Sc–Cl 4.56 Å", "log10_prefactor": 12.6}, {"step": "Sc(Cp)* → Sc(cyclo[CCHCHCHCH])* + H*", "rev-vdW-DF2": [0.12, 1.15, 2.2, 4.0, 5.3], "r²SCAN+rVV10": [0.14, 1.26, 1.0, 3.0, 4.5], "optB88-vdW": [0.14, 1.18, 1.8, 3.7, 5.1], "RPBE": [0.51, 1.38, -0.2, 2.0, 3.6], "bonds_at_the_saddle": "C–H 1.72 Å", "log10_prefactor": 14.1}, {"step": "Sc(cyclo[CCHCHCHCH])* → Sc* + cyclo[CCHCHCHCH]*", "note": "Its top is the highest of several saddles.", "rev-vdW-DF2": [1.2, 1.77, -6.0, -2.7, -0.4], "r²SCAN+rVV10": [1.34, 2.02, -8.7, -4.9, -2.3], "optB88-vdW": [1.21, 1.75, -5.8, -2.5, -0.2], "RPBE": [1.36, 1.96, -8.1, -4.4, -1.8], "bonds_at_the_saddle": "Sc–C 3.63 Å", "log10_prefactor": 12.8}, {"step": "cyclo[CCHCHCHCH]* → cyclo[CCCHCHCH]* + H*", "rev-vdW-DF2": [-0.12, 1.28, 0.8, 3.0, 4.5], "r²SCAN+rVV10": [-0.16, 1.32, 0.5, 2.7, 4.2], "optB88-vdW": [-0.16, 1.3, 0.7, 2.8, 4.3], "RPBE": [0.02, 1.38, -0.2, 2.1, 3.8], "bonds_at_the_saddle": "C–H 1.64 Å", "log10_prefactor": 14.3}, {"step": "Al(s) → Al*", "times": "2", "reaction_energy_eV": {"rev-vdW-DF2": 0.05, "r²SCAN+rVV10": 0.04, "optB88-vdW": -0.02, "RPBE": 0.1}}, {"step": "Al* + (Cp)* → Al(Cp)*", "rev-vdW-DF2": [0.62, 0.98, 2.3, 4.1, 5.4], "r²SCAN+rVV10": [0.5, 0.96, 2.6, 4.3, 5.6], "optB88-vdW": [0.63, 0.94, 2.8, 4.5, 5.8], "RPBE": [0.05, 0.79, 4.4, 5.9, 6.9], "bonds_at_the_saddle": "Al–C 2.29 Å", "log10_prefactor": 12.8}, {"step": "Al(Cp)* → AlCp(g)", "rev-vdW-DF2": [1.71, 1.71, -1.5, 1.5, 3.5], "r²SCAN+rVV10": [2.11, 2.11, -5.7, -2.0, 0.5], "optB88-vdW": [1.67, 1.67, -1.0, 1.9, 3.9], "RPBE": [1.24, 1.24, 3.5, 5.6, 7.0], "log10_prefactor": 16.5}, {"step": "Al* + Cl* → AlCl*", "rev-vdW-DF2": [0.08, 0.31, 9.5, 10.1, 10.5], "r²SCAN+rVV10": [0.01, 0.44, 8.1, 8.9, 9.5], "optB88-vdW": [0.09, 0.29, 9.7, 10.3, 10.7], "RPBE": [-0.24, 0.25, 10.1, 10.6, 10.9], "bonds_at_the_saddle": "Al–Cl 2.91 Å", "log10_prefactor": 12.8}, {"step": "AlCl* → AlCl(g)", "rev-vdW-DF2": [2.0, 2.0, -4.9, -1.3, 1.1], "r²SCAN+rVV10": [2.52, 2.52, -10.4, -5.9, -2.7], "optB88-vdW": [1.95, 1.95, -4.3, -0.8, 1.6], "RPBE": [1.8, 1.8, -2.7, 0.4, 2.7], "log10_prefactor": 16.3}, {"step": "2 H* → H2*", "note": "Its top is the highest of several saddles.", "rev-vdW-DF2": [0.59, 1.05, 2.3, 4.3, 5.6], "r²SCAN+rVV10": [0.71, 1.14, 1.3, 3.5, 4.9], "optB88-vdW": [0.6, 1.1, 1.8, 3.8, 5.2], "RPBE": [0.52, 1.03, 2.5, 4.4, 5.8], "bonds_at_the_saddle": "H–H 1.01 Å", "log10_prefactor": 13.5}, {"step": "H2* → H2(g)", "rev-vdW-DF2": [0.28, 0.28, 11.8, 12.1, 12.3], "r²SCAN+rVV10": [0.3, 0.3, 11.5, 11.9, 12.2], "optB88-vdW": [0.27, 0.27, 11.9, 12.2, 12.4], "RPBE": [0.09, 0.09, 13.0, 13.1, 13.1], "log10_prefactor": 14.6}, {"step": "Sc* → Sc(s)", "reaction_energy_eV": {"rev-vdW-DF2": -0.43, "r²SCAN+rVV10": -0.4, "optB88-vdW": -0.45, "RPBE": -0.41}}, {"step": "1/3 Sc(s) + Al* → 1/3 Al3Sc(s)", "times": "3", "reaction_energy_eV": {"rev-vdW-DF2": -0.69, "r²SCAN+rVV10": -0.7, "optB88-vdW": -0.63, "RPBE": -0.69}}]}, {"dose": "Al(CH3CH(CH2)CH3)3", "sum": "5 Al(CH3CH(CH2)CH3)3(g) + cyclo[CCCHCHCH]* → 2 Al(s) + 3 Al* + CpH(g) + 15 CH3C(CH2)CH3(g) + 6 H2(g)", "steps": [{"step": "Al(CH3CH(CH2)CH3)3(g) → Al(CH3CH(CH2)CH3)3*", "times": "5", "rev-vdW-DF2": [-1.57, 0.0, 4.8, 4.7, 4.7], "r²SCAN+rVV10": [-1.59, 0.0, 4.8, 4.7, 4.7], "optB88-vdW": [-1.68, 0.0, 4.8, 4.7, 4.7], "RPBE": [0.37, 0.37, -5.5, -4.7, -4.1]}, {"step": "Al(CH3CH(CH2)CH3)3* → Al(CH3CH(CH2)CH3)2* + CH3CH(CH2)CH3*", "times": "5", "rev-vdW-DF2": [-0.43, 0.26, 8.9, 9.4, 9.7], "r²SCAN+rVV10": [-0.48, 0.24, 9.1, 9.5, 9.8], "optB88-vdW": [-0.35, 0.3, 8.5, 9.0, 9.4], "RPBE": [-0.51, 0.31, 8.3, 8.9, 9.3], "bonds_at_the_saddle": "Al–C 2.71 Å", "log10_prefactor": 11.6}, {"step": "Al(CH3CH(CH2)CH3)2* → Al(CH3CH(CH2)CH3)* + CH3CH(CH2)CH3*", "times": "5", "rev-vdW-DF2": [0.1, 0.84, 4.5, 6.0, 7.0], "r²SCAN+rVV10": [0.0, 0.83, 4.5, 6.0, 7.1], "optB88-vdW": [0.16, 0.83, 4.6, 6.1, 7.1], "RPBE": [0.14, 0.84, 4.5, 6.0, 7.1], "bonds_at_the_saddle": "Al–C 3.18 Å", "log10_prefactor": 13.3}, {"step": "Al(CH3CH(CH2)CH3)* → Al* + CH3CH(CH2)CH3*", "times": "5", "rev-vdW-DF2": [0.27, 1.19, 0.8, 3.0, 4.5], "r²SCAN+rVV10": [0.3, 1.37, -1.0, 1.4, 3.2], "optB88-vdW": [0.32, 1.19, 0.8, 2.9, 4.5], "RPBE": [0.59, 1.35, -0.8, 1.6, 3.3], "bonds_at_the_saddle": "Al–C 3.03 Å", "log10_prefactor": 13.4}, {"step": "CH3CH(CH2)CH3* → CH3C(CH2)CH3* + H*", "times": "15", "rev-vdW-DF2": [0.19, 0.65, 7.8, 8.8, 9.5], "r²SCAN+rVV10": [0.21, 0.73, 7.0, 8.1, 8.9], "optB88-vdW": [0.13, 0.65, 7.8, 8.8, 9.5], "RPBE": [0.06, 0.7, 7.3, 8.4, 9.1], "bonds_at_the_saddle": "C–H 1.53 Å", "log10_prefactor": 14.5}, {"step": "cyclo[CCCHCHCH]* + H* → cyclo[CCHCHCHCH]*", "rev-vdW-DF2": [0.12, 1.4, -1.3, 1.3, 3.1], "r²SCAN+rVV10": [0.16, 1.47, -2.1, 0.6, 2.5], "optB88-vdW": [0.16, 1.46, -1.9, 0.8, 2.7], "RPBE": [-0.02, 1.35, -0.8, 1.7, 3.4], "bonds_at_the_saddle": "C–H 1.64 Å", "log10_prefactor": 13.6}, {"step": "CH3C(CH2)CH3* → CH3C(CH2)CH3(g)", "times": "15", "rev-vdW-DF2": [0.63, 0.63, 9.8, 10.8, 11.5], "r²SCAN+rVV10": [0.67, 0.67, 9.4, 10.5, 11.2], "optB88-vdW": [0.69, 0.69, 9.2, 10.3, 11.1], "RPBE": [-0.06, 0.0, 13.0, 13.1, 13.1], "log10_prefactor": 16.4}, {"step": "2 H* → H2*", "times": "6", "values": "as above"}, {"step": "H2* → H2(g)", "times": "6", "values": "as above"}, {"step": "Al* → Al(s)", "times": "2", "reaction_energy_eV": {"rev-vdW-DF2": -0.05, "r²SCAN+rVV10": -0.04, "optB88-vdW": 0.02, "RPBE": -0.1}}, {"step": "ScCp2* → Sc(Cp)* + (Cp)*", "rev-vdW-DF2": [-0.07, 0.57, 6.9, 8.0, 8.7], "r²SCAN+rVV10": [-0.07, 0.66, 5.9, 7.2, 8.1], "optB88-vdW": [-0.05, 0.58, 6.8, 7.9, 8.7], "RPBE": [-0.24, 0.45, 8.2, 9.0, 9.6], "bonds_at_the_saddle": "Sc–C 4.16 Å", "log10_prefactor": 13.0}, {"step": "Sc(Cp)* + cyclo[CCHCHCHCH]* → Sc(cyclo[CCHCHCHCH])(Cp)*", "note": "Its top is the highest of several saddles.", "rev-vdW-DF2": [-0.46, 0.56, 6.6, 7.6, 8.4], "r²SCAN+rVV10": [-0.5, 0.63, 5.8, 7.0, 7.8], "optB88-vdW": [-0.48, 0.56, 6.6, 7.6, 8.4], "RPBE": [-0.36, 0.62, 5.9, 7.1, 7.9], "bonds_at_the_saddle": "Sc–C 3.39 Å", "log10_prefactor": 12.5}, {"step": "Sc(cyclo[CCHCHCHCH])(Cp)* + H* → ScCp2*", "rev-vdW-DF2": [0.42, 1.24, 0.2, 2.5, 4.1], "r²SCAN+rVV10": [0.52, 1.33, -0.6, 1.8, 3.5], "optB88-vdW": [0.43, 1.29, -0.3, 2.1, 3.7], "RPBE": [0.29, 1.22, 0.5, 2.7, 4.3], "bonds_at_the_saddle": "C–H 1.35 Å", "log10_prefactor": 13.5}, {"step": "(Cp)* + H* → CpH*", "rev-vdW-DF2": [0.85, 1.19, 0.2, 2.4, 3.9], "r²SCAN+rVV10": [0.86, 1.19, 0.2, 2.4, 3.9], "optB88-vdW": [0.89, 1.27, -0.6, 1.7, 3.3], "RPBE": [0.85, 1.27, -0.6, 1.7, 3.3], "bonds_at_the_saddle": "C–H 1.44 Å", "log10_prefactor": 12.8}, {"step": "CpH* → CpH(g)", "rev-vdW-DF2": [1.23, 1.23, 5.1, 7.3, 8.8], "r²SCAN+rVV10": [1.31, 1.31, 4.3, 6.6, 8.2], "optB88-vdW": [1.2, 1.2, 5.5, 7.6, 9.0], "RPBE": [0.12, 0.12, 13.0, 13.1, 13.1], "log10_prefactor": 18.2}]}]}, "competing_reactions": {"fastest_steps_of_each_reactant_and_ligand": {"ScCp2Cl*": [{"step": "ScCp2Cl* → ScCpCl* + (Cp)*", "values": "as above"}, {"step": "ScCp2Cl* → ScCp2* + Cl*", "rev-vdW-DF2": [-0.01, 0.23, 10.2, 10.5, 10.8], "r²SCAN+rVV10": [0.01, 0.25, 9.9, 10.4, 10.7], "optB88-vdW": [0.11, 0.29, 9.5, 10.0, 10.4], "RPBE": [0.45, 0.49, 7.5, 8.3, 8.9], "bonds_at_the_saddle": "Sc–Cl 3.58 Å", "log10_prefactor": 12.6}, {"step": "ScCp2Cl* + Al* → ScCp2* + AlCl*", "rev-vdW-DF2": [0.07, 0.42, 8.6, 9.3, 9.9], "r²SCAN+rVV10": [0.02, 0.53, 7.5, 8.4, 9.1], "optB88-vdW": [0.2, 0.47, 8.1, 8.9, 9.5], "RPBE": [0.21, 0.71, 5.6, 6.8, 7.7], "bonds_at_the_saddle": "Sc–Cl 4.34 Å, Cl–Al 2.79 Å", "log10_prefactor": 13.0}, {"step": "ScCp2Cl* → ScCp2Cl(g)", "rev-vdW-DF2": [1.4, 1.4, 3.4, 5.9, 7.5], "r²SCAN+rVV10": [1.41, 1.41, 3.3, 5.8, 7.4], "optB88-vdW": [1.51, 1.51, 2.2, 4.9, 6.7], "RPBE": [0.16, 0.16, 13.0, 13.1, 13.1], "log10_prefactor": 18.2}], "Al(CH3CH(CH2)CH3)3*": [{"step": "Al(CH3CH(CH2)CH3)3* → Al(CH3CH(CH2)CH3)2* + CH3CH(CH2)CH3*", "values": "as above"}, {"step": "Al(CH3CH(CH2)CH3)3* + ScCp2Cl* → Al(CH3CH(CH2)CH3)3Cl* + ScCp2*", "note": "Its top isn't a converged saddle, but is held where a learned potential's was.", "rev-vdW-DF2": [0.41, 0.65, 6.0, 7.2, 8.1], "r²SCAN+rVV10": [0.46, 0.72, 5.2, 6.6, 7.5], "optB88-vdW": [0.4, 0.52, 7.3, 8.3, 9.0], "RPBE": [0.61, 0.8, 4.4, 5.9, 6.9], "log10_prefactor": 12.9}, {"step": "Al(CH3CH(CH2)CH3)3* → Al(CH3CH(CH2)CH3)3(g)", "rev-vdW-DF2": [1.57, 1.57, 2.6, 5.4, 7.4], "r²SCAN+rVV10": [1.59, 1.59, 2.4, 5.2, 7.2], "optB88-vdW": [1.68, 1.68, 1.4, 4.4, 6.5], "RPBE": [-0.37, 0.0, 13.0, 13.1, 13.1], "log10_prefactor": 19.2}], "(Cp)*": [{"step": "(Cp)* → cyclo[CCHCHCHCH]* + H*", "rev-vdW-DF2": [0.12, 1.62, -2.6, 0.1, 2.0], "r²SCAN+rVV10": [0.05, 1.63, -2.7, 0.0, 1.9], "optB88-vdW": [0.1, 1.68, -3.2, -0.4, 1.6], "RPBE": [0.31, 1.75, -4.0, -1.0, 1.0], "bonds_at_the_saddle": "C–H 1.67 Å", "log10_prefactor": 14.3}], "CH3CH(CH2)CH3*": [{"step": "CH3CH(CH2)CH3* → CH3C(CH2)CH3* + H*", "values": "as above"}]}, "the_precursor_alone": {"about": "One dose and purge of the precursor on the clean face at 400 °C, in rev-vdW-DF2's simulation.", "gases_given_off_less_taken_up_per_nm2": {"H2(g)": 6.0, "ScCp2Cl(g)": -1.6, "ScCl3(g)": 0.52, "C2H2(g)": 0.12, "CpH(g)": 0.014}, "left_on_each_nm2": {"C2*": 5.2, "Sc(cyclo[CCHCHCHCH])*": 0.5, "cyclo[CCCHCHCH]*": 0.33, "C*": 0.23, "Al*": 0.13}, "one_of_its_routes": "ScCp2Cl(g) → 2/3 Sc(cyclo[CCHCHCHCH])* + 1/3 ScCl3(g) + 4/3 cyclo[CCCHCHCH]* + 5/3 H2(g)", "steps": [{"step": "ScCp2Cl(g) → ScCp2Cl*", "values": "as above"}, {"step": "ScCp2Cl* → Sc(cyclo[CCHCHCHCH])CpCl* + H*", "times": "4/3", "rev-vdW-DF2": [-0.92, 0.59, 7.9, 8.7, 9.3], "r²SCAN+rVV10": [-0.94, 0.58, 8.0, 8.8, 9.3], "optB88-vdW": [-0.83, 0.68, 7.0, 7.9, 8.6], "RPBE": [-0.19, 1.12, 2.3, 4.0, 5.3], "bonds_at_the_saddle": "C–H 1.34 Å", "log10_prefactor": 13.9}, {"step": "Sc(cyclo[CCHCHCHCH])CpCl* → ScCpCl* + cyclo[CCHCHCHCH]*", "times": "4/3", "rev-vdW-DF2": [0.24, 0.66, 5.6, 6.9, 7.7], "r²SCAN+rVV10": [0.19, 0.67, 5.5, 6.8, 7.7], "optB88-vdW": [0.24, 0.65, 5.8, 7.0, 7.9], "RPBE": [-0.07, 0.49, 7.4, 8.3, 9.0], "bonds_at_the_saddle": "Sc–C 3.43 Å", "log10_prefactor": 12.7}, {"step": "ScCpCl* → Sc(Cp)* + Cl*", "times": "2/3", "values": "as above"}, {"step": "ScCpCl* → ScCl* + (Cp)*", "times": "1/3", "note": "Its top is the highest of several saddles.", "rev-vdW-DF2": [0.93, 1.63, -4.6, -1.6, 0.5], "r²SCAN+rVV10": [1.09, 1.92, -7.7, -4.1, -1.6], "optB88-vdW": [0.99, 1.67, -5.0, -1.9, 0.3], "RPBE": [1.27, 1.96, -8.1, -4.4, -1.9], "bonds_at_the_saddle": "Sc–C 4.20 Å", "log10_prefactor": 12.8}, {"step": "ScCpCl* + (Cp)* → ScCp2Cl*", "times": "1/3", "note": "Its top is the highest of several saddles.", "rev-vdW-DF2": [0.8, 1.02, 1.4, 3.2, 4.6], "r²SCAN+rVV10": [0.8, 1.06, 1.0, 2.9, 4.3], "optB88-vdW": [0.7, 0.95, 2.2, 3.9, 5.1], "RPBE": [0.57, 1.22, -0.7, 1.5, 3.1], "bonds_at_the_saddle": "Sc–C 2.44 Å", "log10_prefactor": 12.3}, {"step": "Sc(Cp)* → Sc(cyclo[CCHCHCHCH])* + H*", "times": "2/3", "values": "as above"}, {"step": "cyclo[CCHCHCHCH]* → cyclo[CCCHCHCH]* + H*", "times": "4/3", "values": "as above"}, {"step": "ScCl* + Cl* → ScCl2*", "times": "1/3", "rev-vdW-DF2": [-0.86, 0.0, 12.4, 12.4, 12.4], "r²SCAN+rVV10": [-0.91, 0.02, 12.2, 12.2, 12.2], "optB88-vdW": [-0.89, 0.0, 12.5, 12.5, 12.4], "RPBE": [-0.91, 0.0, 12.5, 12.5, 12.5], "bonds_at_the_saddle": "Sc–Cl 3.76 Å", "log10_prefactor": 12.4}, {"step": "ScCl2* + Cl* → ScCl3*", "times": "1/3", "rev-vdW-DF2": [-0.65, 0.05, 11.9, 12.0, 12.1], "r²SCAN+rVV10": [-0.67, 0.07, 11.7, 11.9, 12.0], "optB88-vdW": [-0.69, 0.03, 12.1, 12.2, 12.2], "RPBE": [-0.68, 0.02, 12.2, 12.2, 12.3], "bonds_at_the_saddle": "Sc–Cl 3.60 Å", "log10_prefactor": 12.4}, {"step": "ScCl3* → ScCl3(g)", "times": "1/3", "rev-vdW-DF2": [2.97, 2.97, -13.3, -8.0, -4.3], "r²SCAN+rVV10": [3.12, 3.12, -14.9, -9.3, -5.4], "optB88-vdW": [3.06, 3.06, -14.2, -8.7, -4.9], "RPBE": [1.82, 1.82, -1.0, 2.2, 4.4], "log10_prefactor": 18.2}, {"step": "2 H* → H2*", "times": "5/3", "values": "as above"}, {"step": "H2* → H2(g)", "times": "5/3", "values": "as above"}]}, "by_thermodynamics": {"about": "Each reactant's most favourable overall reaction by itself or with the film, whatever its rate, among the calculated solids and this network's gases, by rev-vdW-DF2's free energy at 300 °C.", "ScCp2Cl": {"reaction": "22/5 Al3Sc(s) + ScCp2Cl(g) → 33/10 Al4C3(s) + 0.03333 Sc2C3(s) + 1/3 ScCl3(s) + 5 ScH2(s)", "electronic energy, and free energy at 200, 300 and 400 °C with each gas at 1 bar, in eV": {"rev-vdW-DF2": [-6.6, -5.93, -5.55, -5.18], "r²SCAN+rVV10": [-7.92, -7.25, -6.87, -6.5], "optB88-vdW": [-8.66, -7.99, -7.61, -7.24], "RPBE": [-1.02, -0.35, 0.03, 0.4]}, "agreement": "The functionals disagree on the sign at 300 °C, where they differ by up to 7.64 eV, or 152% of its mean size."}, "Al(CH3CH(CH2)CH3)3": {"reaction": "5 Al3Sc(s) + Al(CH3CH(CH2)CH3)3(g) → 4 Al4C3(s) + 5 ScH2(s) + 17/2 H2(g)", "electronic energy, and free energy at 200, 300 and 400 °C with each gas at 1 bar, in eV": {"rev-vdW-DF2": [-2.2, -8.11, -8.73, -9.39], "r²SCAN+rVV10": [-3.0, -8.91, -9.53, -10.18], "optB88-vdW": [-4.45, -10.36, -10.99, -11.64], "RPBE": [3.6, -2.31, -2.93, -3.59]}, "agreement": "The functionals agree on the sign at 300 °C, where they differ by up to 8.06 eV, or 100% of its mean size."}}, "decomposition_in_the_gas": {"method": "Single points in Gaussian bases in our DFT code, on PBE0-D3(BJ) structures, for the single steps that a search with the learned potential OrbMol-v2 found likeliest. Saddles have transition-state theory's rates, and bonds that break without one a ceiling, from rejoining at every collision. The rates are for 10 Pa of the vapour in 100 Pa of N2, and are forward ones alone, so less is lost where the products rejoin. Surfaces, chains and routes of several steps aren't counted, and can be far faster. Against 5 measured rates of silanes' and aluminium alkyls' eliminations at high pressure, the rates were off by a mean factor of 18.1 in ωB97M-V, 19.8 in PBE0-D3(BJ) and 86.0 in r²SCAN-D4. As free-energy barriers, in ωB97M-V, 8 differences between them of over 0.2 eV (0.68 on average) were 29% off, and 100% had the right sign. So ωB97M-V missed our pass mark (tenfold, with differences under 50% off and 85% right in sign). No transition metal's rate was checked, nor the slowing at low pressure. These rates aren't in the simulation.", "ScCp2Cl": {"fastest_at_400_°C": "ScCp2Cl → ScCpCl + Cp", "log10 of a ceiling on the calculated channels' forward rate per second at 200, 300 and 400 °C": {"ωB97M-V": [-24.9, -15.9, -10.5], "PBE0-D3(BJ)": [-24.1, -15.6, -10.2], "r²SCAN-D4": [-23.8, -15.5, -10.1], "ωB97M(2)": [-27.9, -18.3, -12.4], "CCSD(T)": [-27.6, -18.1, -12.3]}, "notes_on_the_results": {"doubts": ["The splitting of Sc2Cp4Cl2 isn't counted as decomposition. In ωB97M-V, under 0.1% of the formula units in 10 Pa are single ScCp2Cl at 100 °C, and 99.9% at 400 °C. The total lacks their reactions with each other, and the oligomers' own channels."]}}, "Al(CH3CH(CH2)CH3)3": {"fastest_at_400_°C": "Al(CH3CH(CH2)CH3)3 → AlH(CH3CH(CH2)CH3)2 + CH3C(CH2)CH3", "doubts": ["Some of these results are doubtful; see the notes after them."], "log10 of the calculated channels' forward rate per second at 200, 300 and 400 °C": {"ωB97M-V": [1.4, 3.6, 5.1], "PBE0-D3(BJ)": [2.2, 4.3, 5.7], "r²SCAN-D4": [3.6, 5.4, 6.4], "ωB97M(2)": [1.1, 3.3, 4.9], "CCSD(T)": [1.1, 3.3, 4.9]}, "notes_on_the_results": {"doubts": ["This molecule is one of the check's. At 140 °C and high pressure, ωB97M-V's rate for single molecules is 280 times too fast."]}}}}, "simulated_growth": {"about": "Simulated every 25 °C. Growth is the metal's atoms a nm² in the last cycle, and counts from 0.15. It's unlimited, as in chemical vapour deposition, if it's over 30 or if a dose of the precursor by itself still deposits over a quarter as much after 200 to 1,900 s of it, on the shared steps, which lack any traps or routes that this cycle's add. That deposit may then still be changing, by tenfold or more. What one reactant deposits otherwise is named at about that share, and etching is a net loss of the metal. Such rates assume an endless supply of gas. Self-limited growth needn't be saturated, since the cycle may clear the residues that stop a reactant by itself. A window is where growth is self-limited, the metal's share of the deposit is within 9 at.% of the film's, the precursor doesn't go on depositing with its residues, and no foreign solid is named. One is named only if it's favoured at the end of every dose (in unlimited growth, of the precursor's), among the elements and the incomplete set of compounds, nearly all binary, that were calculated. The face also has to hold over one atom a nm² of each of its foreign elements, even if only in whole ligands, so a solid may be favoured within a window too. Of several, the one that gains most for each of its atoms is named, though another may be more stable. All four functionals put every checked deposition from a halide, a carbonyl or RuO4 too far uphill, by about half of its enthalpy's mean size, so a lack of growth, or etching, may be false even where they agree.", "doubt": "The precursor's carbon has no sink in the model's main runs, so any that stays shuts the face, and limits the growth by assumption. A lack of deposition by the precursor alone, or a window's upper end, is therefore no sign that it's stable. In the other limit, if its carbon can also become graphite with no barrier, which may be too easy, the precursor alone first goes on depositing at 350 °C in rev-vdW-DF2. Only bare C atoms and chains become graphite, so any other fragments can jam the face, and delay that by over 100 K. ", "rev-vdW-DF2": {"outcomes": {"50 to 75 °C": "no growth of Al3Sc", "100 °C": "no growth of Al3Sc, with solid Al4C3 favoured; the co-reactant by itself, from the clean face, goes on depositing its own metal", "125 °C": "the cycles deposit an excess of the co-reactant's metal, with solid Al4C3 favoured; the co-reactant by itself, from the clean face, goes on depositing its own metal", "150 to 350 °C": "the cycles deposit an excess of the co-reactant's metal, with solid C favoured; the co-reactant by itself, from the clean face, goes on depositing its own metal", "375 °C": "the cycles deposit an excess of the co-reactant's metal, off the film's composition, with solid C favoured", "400 to 550 °C": "no growth of Al3Sc, with solid C favoured", "575 to 650 °C": "the cycles deposit an excess of the co-reactant's metal, with solid C favoured; the co-reactant by itself, from the clean face, goes on depositing its own metal"}, "°C": [100, 150, 200, 250, 300, 350, 400], "Sc in a cycle": [0, 0, 0, 0, 0.016, 0.15, 0], "Al in a cycle": [0.15, 8.4, 210, 3100, 28000, 170000, 0], "Sc from the precursor alone, with no sink for its carbon": [0, 0, 0, 0, 0.0086, 0, 0], "Sc from the precursor alone, if its residues can form solids, and its carbon graphite, with no barrier": [0, 0, 0, 0, 0.021, 0.42, 2.7], "atoms from Al(CH3CH(CH2)CH3)3 alone, in one dose after a long exposure of the clean face": [0.16, 9.4, 210, 2900, 23000, 120000, 0], "still_changing_in_the_last_cycle": "100 °C", "C left in broken ligands by its first dose": [7.6, 8.3, 8.2, 8.1, 9.6, 15, 15], "at_100_°C_where_the_cycles_give_no_growth": {"left_on_each_nm2": {"Al*": 14, "Al(CH3CH(CH2)CH3)*": 3.0, "Sc(cyclo[CCHCHCHCH])(Cp)*": 2.2, "H*": 0.8}}}, "r²SCAN+rVV10": {"outcomes": {"50 °C": "no growth of Al3Sc, with solid ScH2 favoured", "75 to 100 °C": "no growth of Al3Sc", "125 to 150 °C": "no growth of Al3Sc, with solid Al4C3 favoured", "175 °C": "no growth of Al3Sc, with solid C favoured; the co-reactant by itself, from the clean face, goes on depositing its own metal", "200 to 400 °C": "the cycles deposit an excess of the co-reactant's metal, with solid C favoured; the co-reactant by itself, from the clean face, goes on depositing its own metal", "425 to 475 °C": "no growth of Al3Sc, with solid C favoured; the co-reactant by itself, from the clean face, goes on depositing its own metal", "500 to 650 °C": "the cycles deposit an excess of the co-reactant's metal, with solid C favoured; the co-reactant by itself, from the clean face, goes on depositing its own metal"}, "°C": [100, 150, 200, 250, 300, 350, 400], "Sc in a cycle": [0, 0, 0, 0, 0, 0, 0], "Al in a cycle": [0, 0.012, 4.1, 67, 830, 7200, 31000], "Sc from the precursor alone, with no sink for its carbon": [0, 0, 0, 0, 0, 0, 0.013], "Sc from the precursor alone, if its residues can form solids, and its carbon graphite, with no barrier": [0, 0, 0, 0, 0, 0, 0.1], "atoms from Al(CH3CH(CH2)CH3)3 alone, in one dose after a long exposure of the clean face": [0, 0.098, 4.1, 68, 750, 6000, 29000], "still_changing_in_the_last_cycle": "150 to 175 and 400 °C", "C left in broken ligands by its first dose": [7.0, 8.3, 8.2, 8.0, 7.6, 7.4, 11], "at_175_°C_where_the_cycles_give_no_growth": {"left_on_each_nm2": {"Al*": 14, "Al(CH3CH(CH2)CH3)*": 3.0, "Sc(cyclo[CCHCHCHCH])(Cp)*": 1.9, "H*": 0.27}}}, "optB88-vdW": {"outcomes": {"50 °C": "no growth of Al3Sc, with solid ScH2 favoured", "75 °C": "no growth of Al3Sc, with solid Al4C3 favoured", "100 to 125 °C": "no growth of Al3Sc, with solid Al4C3 favoured; the co-reactant by itself, from the clean face, goes on depositing its own metal", "150 °C": "the cycles deposit an excess of the co-reactant's metal, with solid C favoured; the co-reactant by itself, from the clean face, goes on depositing its own metal", "175 °C": "the cycles deposit an excess of the co-reactant's metal, with solid Al4C3 favoured; the co-reactant by itself, from the clean face, goes on depositing its own metal", "200 to 325 °C": "the cycles deposit an excess of the co-reactant's metal, with solid C favoured; the co-reactant by itself, from the clean face, goes on depositing its own metal", "350 °C": "the cycles deposit an excess of the co-reactant's metal, off the film's composition, with solid C favoured; the co-reactant by itself, from the clean face, goes on depositing its own metal", "375 to 475 °C": "no growth of Al3Sc, with solid C favoured; the co-reactant by itself, from the clean face, goes on depositing its own metal", "500 °C": "the cycles deposit an excess of the co-reactant's metal, off the film's composition, with solid C favoured; the co-reactant by itself, from the clean face, goes on depositing its own metal", "525 to 650 °C": "the cycles deposit an excess of the co-reactant's metal, with solid C favoured; the co-reactant by itself, from the clean face, goes on depositing its own metal"}, "°C": [100, 150, 200, 250, 300, 350, 400], "Sc in a cycle": [0, 0, 0, 0, 0.037, 0.32, 0], "Al in a cycle": [0.21, 7.1, 200, 2900, 26000, 170000, 0], "Sc from the precursor alone, with no sink for its carbon": [0, 0, 0, 0, 0.011, 0, 0], "Sc from the precursor alone, if its residues can form solids, and its carbon graphite, with no barrier": [0, 0, 0, 0, 0.03, 0.33, 2.7], "atoms from Al(CH3CH(CH2)CH3)3 alone, in one dose after a long exposure of the clean face": [0.15, 9.1, 200, 2900, 26000, 170000, 650000], "still_changing_in_the_last_cycle": "125 to 150 °C", "C left in broken ligands by its first dose": [4.9, 8.2, 8.2, 7.9, 8.9, 12, 14], "at_125_°C_where_the_cycles_give_no_growth": {"left_on_each_nm2": {"Al*": 14, "Al(CH3CH(CH2)CH3)*": 3.0, "Sc(cyclo[CCHCHCHCH])(Cp)*": 2.1, "H*": 0.95}}}, "RPBE": {"outcomes": {"50 to 475 °C": "no growth of Al3Sc", "500 to 650 °C": "no growth of Al3Sc, with solid C favoured"}, "°C": [100, 150, 200, 250, 300, 350, 400], "Sc in a cycle": [0, 0, 0, 0, 0, 0, 0], "Al in a cycle": [0, 0, 0, 0, 0, 0, 0], "Sc from the precursor alone, with no sink for its carbon": [0, 0, 0, 0, 0, 0, 0], "Sc from the precursor alone, if its residues can form solids, and its carbon graphite, with no barrier": [0, 0, 0, 0, 0, 0, 0.0052], "C left in broken ligands by its first dose": [0, 0, 0, 0, 0, 0.006, 0.011], "at_400_°C_where_the_cycles_give_no_growth": {"left_on_each_nm2": {"C*": 0.83, "Al*": 0.59}, "most_limiting_step": "The face is still slowly filling with C, of which the doses remove less than they bring."}}, "rev-vdW-DF2, if every adsorbate crowds every other": {"50 to 100 °C": "no growth of Al3Sc", "125 to 225 °C": "no growth of Al3Sc, with solid Al4C3 favoured; the co-reactant by itself, from the clean face, goes on depositing its own metal", "250 to 275 °C": "no growth of Al3Sc, with solid C favoured; the co-reactant by itself, from the clean face, goes on depositing its own metal", "300 °C": "the cycles deposit an excess of the co-reactant's metal, with solid C favoured; the co-reactant by itself, from the clean face, goes on depositing its own metal", "325 to 650 °C": "no growth of Al3Sc, with solid C favoured; the co-reactant by itself, from the clean face, goes on depositing its own metal"}, "rev-vdW-DF2, if a metal atom can join or leave the film with one halogen, as at a kink": {"50 to 75 °C": "no growth of Al3Sc", "100 °C": "no growth of Al3Sc, with solid Al4C3 favoured; the co-reactant by itself, from the clean face, goes on depositing its own metal", "125 °C": "the cycles deposit an excess of the co-reactant's metal, with solid Al4C3 favoured; the co-reactant by itself, from the clean face, goes on depositing its own metal", "150 to 325 °C": "the cycles deposit an excess of the co-reactant's metal, with solid C favoured; the co-reactant by itself, from the clean face, goes on depositing its own metal", "350 °C": "the cycles deposit an excess of the co-reactant's metal, off the film's composition, with solid C favoured; the co-reactant by itself, from the clean face, goes on depositing its own metal", "375 °C": "the cycles deposit an excess of the co-reactant's metal, off the film's composition, with solid C favoured", "400 to 550 °C": "no growth of Al3Sc, with solid C favoured", "575 to 650 °C": "the cycles deposit an excess of the co-reactant's metal, with solid C favoured; the co-reactant by itself, from the clean face, goes on depositing its own metal"}}, "one_simulated_cycle": {"about": "Cycle 7 of rev-vdW-DF2's simulation at 375 °C, on each nm². Only the largest amounts are given.", "doses": [{"dose": "ScCp2Cl", "gases_given_off_less_taken_up": {"H2(g)": 0.93, "ScCp2Cl(g)": -0.26, "AlCl(g)": 0.23, "AlCp(g)": 0.12, "C2H2(g)": 0.034, "ScCl3(g)": 0.013}, "left_after_its_purge": {"Al*": 14, "C2*": 6.2, "C*": 0.47, "Sc(cyclo[CCHCHCHCH])*": 0.13, "cyclo[CCCHCHCH]*": 0.088}, "change_in_solids": {"Al(s)": -0.89, "Al3Sc(s)": 0.18}}, {"dose": "Al(CH3CH(CH2)CH3)3", "gases_given_off_less_taken_up": {"CH3C(CH2)CH3(g)": 1000000, "H2(g)": 500000, "Al(CH3CH(CH2)CH3)3(g)": -330000, "C2H4(g)": 24, "CpH(g)": 12, "AlCp(g)": 5.1, "CH3CH(CH3)CH3(g)": 4.9}, "left_after_its_purge": {"Al*": 14, "C2*": 4.6, "C*": 1.8, "cyclo[CCCHCHCH]*": 0.14, "Sc(cyclo[CCHCHCHCH])*": 0.067}, "change_in_solids": {"Al(s)": 330000, "Al3Sc(s)": 0.066}}]}, "simulated_window_up_to_400_°C": {"rev-vdW-DF2": "none", "r²SCAN+rVV10": "none", "optB88-vdW": "none", "RPBE": "none", "agreement": "No functional has one.", "rev-vdW-DF2, if every adsorbate crowds every other": "none", "rev-vdW-DF2, if a metal atom can join or leave the film with one halogen, as at a kink": "none"}}